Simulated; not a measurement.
{"formula": "RuRh5", "space_group": "P4/mmm", "property": "electric field gradients and quadrupole couplings", "method": {"name": "r²SCAN", "program": "dft", "known_error": "In our tests on 74 crystals, 83 quadrupole couplings of various elements lay typically 10% from the measured ones, and within 25% four times in five, though small ones can be far off."}, "notes": ["The gradients are for atoms at rest. Vzz is the tensor's principal value of largest size. A coupling is the size of eQVzz/h, for the isotope's tabulated quadrupole moment Q (Stone, IAEA, INDC(NDS)-0833, 2021). A site's number counts its element's sites in the structure's order."], "caution": "Some of these results are doubtful; see the notes after them.", "structure": {"cell": {"a": 2.681, "c": 11.417}, "sites": [["Ru", "1a", 0, 0, 0], ["Rh", "1d", 0.5, 0.5, 0.5], ["Rh", "2g", 0, 0, 0.3344], ["Rh", "2h", 0.5, 0.5, 0.1636]], "relaxed_in": "r²SCAN", "starting_structure": "a calculated one from the Alexandria database"}, "values": {"sites": {"Ru": {"Vzz_1e21_V_per_m2": -0.94, "asymmetry": 0.0, "Vzz_axis": "along c", "isotope": "101Ru", "quadrupole_coupling_size_MHz": 10.4, "highest_NQR_line_MHz": 3.13}, "Rh1": {"Vzz_1e21_V_per_m2": 0.02}, "Rh2": {"Vzz_1e21_V_per_m2": 0.31, "asymmetry": 0.0}, "Rh3": {"Vzz_1e21_V_per_m2": 0.18, "asymmetry": 0.0}}}, "ground_state": {"method": "r²SCAN", "program": "dft", "energy_above_hull_meV_per_atom": 10, "magnetic_order": "none"}, "notes_on_the_results": {"notes": ["At Ru, a coarser mesh of k-points changes the gradient by 8%.", "By Löwdin's projections, Ru's d orbitals hold 7.16 electrons, and dxy + dx²−y² − (dxz + dyz)/2 − dz² is −0.01, with z along the axis of Vzz. These counts move charge from anions to cations, so they compare only between sites with like neighbours, and to about 0.03 electron. A positive imbalance makes Vzz more positive, but uneven p orbitals, which aren't counted, often outweigh it.", "At Rh1, Rh2 and Rh3, a coarser mesh of k-points may change the gradient by up to a quarter, or by 0.04 × 10²¹ V/m² where it is small.", "At Rh1 the asymmetry comes out as 0.00. Only Vzz is given as a value, and it shows only that the gradient is near zero, since in a metal so small a one may be mostly the k-mesh's noise."]}, "run_times": {"this_property": ["r²SCAN single point with electric field gradients (6 atoms, 4,500 k-points): 15 s on 16 vCPUs (AMD EPYC).", "r²SCAN single point with electric field gradients (6 atoms, 2,312 k-points): 26 s on 4 vCPUs (Intel Xeon).", "r²SCAN single point (6 atoms, 972 k-points): 16 s on 4 vCPUs (AMD EPYC).", "Together these used 6.8 vCPU-minutes."]}}